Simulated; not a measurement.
{"material": "amorphous Ca₀.₇Ti₀.₃O₀.₇₉N₀.₃₄ on GaN", "family": "amorphous insulators on GaN and silicon carbide", "design": {"channel": "GaN", "host": "Ca", "guest": "Ti", "share": 0.3, "nitrogen": 0.3}, "what": "one periodic stack of amorphous Ca₀.₇Ti₀.₃O₀.₇₉N₀.₃₄ and GaN(0001), with two interfaces", "formula": "Ca40Ga120Ti17H18N142O50", "method": "Quenched from the melt with the learned potential PET-MAD, and partly relaxed in r²SCAN with the channel's inner planes held. The barriers use this stack's line-up, HSE06 edges for the channel, and dielectric-dependent PBE0 edges for the vibrating glass. The channel is two mirrored halves, whose backs are capped with hydrogen and face each other across a gap.", "check_against_measurements": {"summary": "Barriers for holes were compared with 18 photoemission values from three groups, mostly of simple oxides on GaN. A change of insulator within one group's values was 0.63 eV off, against 1.03 eV for predicting no change, but among the metal oxides alone it was hardly better than predicting no change. Barriers for electrons failed the same check (1.6 eV off, no better than no change), and oxynitrides, the interface's own dipole and the other properties are unchecked.", "properties": {"barrier for holes": {"bar": "missed, with an error in a change of 0.63 eV, where 0.5 was allowed and predicting no change gives 1.03", "least_change_taken_as_resolved": "0.65 eV"}}, "failed": {"barrier for electrons": "an error in a change of 1.63 eV, against a bar of 0.50 and 1.60 for predicting no change"}}, "known_limit": "Against 12 measured cases on GaN and SiC, ten of this method's conduction edges were within about 0.8 eV, as often high as low. MgO's was about 3 eV too low, and that of an oxide of Al and Ti 1.5 eV too high. So a change in the barrier for electrons between insulators was no better than predicting none.", "caveats": ["By our own rule, a cell is partly crystallised if its cations' strongest Bragg peak is over half a perfect crystal's. Glassy ones have 0.15 to 0.4 of it, and some lie between.", "The hybrid's gaps of these glasses can miss those of real films by about 2 eV either way. Silica's is 9.9 eV against a measured 8.9 (Afanas'ev and Stesmans, 2000), and MgO's barriers on GaN are 2.3 eV for holes and 0.1 for electrons, against a measured 1.2 and 2.8 (Supardan and colleagues, 2019)."], "quench_ps": 13.8, "partly_crystallised": false, "strongest_bragg_peak_of_the_cations": 0.264, "barriers_ev": {"electrons": 0.687, "holes": 0.324}, "r2scan_gap_at_one_k_point_ev": 1.626, "largest_force_left_ev_angstrom": 0.267, "structure_from_learned_potential": {"lattice_angstrom": [[9.567, 5.524, 0.0], [-9.567, 5.524, 0.0], [0.0, 0.0, 50.346]], "sites_fractional": [["Ga", 0.9991, 0.498, 0.5562], ["Ga", 0.1713, 0.8345, 0.558], ["Ga", 0.0015, 0.999, 0.5575], ["Ga", 0.1692, 0.334, 0.558], ["Ga", 0.3344, 0.6646, 0.5578], ["Ga", 0.3346, 0.1651, 0.555], ["Ga", 0.4967, 0.495, 0.5556], ["Ga", 0.6658, 0.8298, 0.5577], ["Ga", 0.4996, 0.9996, 0.559], ["Ga", 0.6679, 0.3348, 0.5589], ["Ga", 0.8397, 0.6648, 0.5577], ["Ga", 0.8313, 0.165, 0.5586], ["N", 0.1687, 0.6656, 0.545], ["N", 0.3346, 0.9979, 0.5437], ["N", 0.167, 0.1678, 0.5445], ["N", 0.3323, 0.5001, 0.5441], ["N", 0.4991, 0.8317, 0.5454], ["N", 0.5016, 0.332, 0.5441], ["N", 0.6686, 0.6632, 0.5452], ["N", 0.8326, 0.9981, 0.5451], ["N", 0.6657, 0.1658, 0.5453], ["N", 0.8344, 0.4979, 0.544], ["N", 0.004, 0.8333, 0.5447], ["N", 0.0005, 0.3308, 0.5453], ["Ga", 0.1672, 0.6669, 0.506], ["Ga", 0.3337, 0.999, 0.5055], ["Ga", 0.1663, 0.1669, 0.5057], ["Ga", 0.3327, 0.5001, 0.5055], ["Ga", 0.4998, 0.8335, 0.5063], ["Ga", 0.501, 0.3331, 0.5055], ["Ga", 0.6675, 0.6666, 0.5061], ["Ga", 0.8332, 0.0001, 0.5062], ["Ga", 0.6664, 0.1666, 0.5065], ["Ga", 0.833, 0.4995, 0.5057], ["Ga", 0.0008, 0.8333, 0.506], ["Ga", 0.9998, 0.3325, 0.5061], ["N", 0.0, 0.5, 0.493], ["N", 0.1667, 0.8333, 0.493], ["N", 0.0, 0.0, 0.493], ["N", 0.1667, 0.3333, 0.493], ["N", 0.3333, 0.6667, 0.493], ["N", 0.3333, 0.1667, 0.493], ["N", 0.5, 0.5, 0.493], ["N", 0.6667, 0.8333, 0.493], ["N", 0.5, 0.0, 0.493], ["N", 0.6667, 0.3333, 0.493], ["N", 0.8333, 0.6667, 0.493], ["N", 0.8333, 0.1667, 0.493], ["Ga", 0.0, 0.5, 0.4541], ["Ga", 0.1667, 0.8333, 0.4541], ["Ga", 0.0, 0.0, 0.4541], ["Ga", 0.1667, 0.3333, 0.4541], ["Ga", 0.3333, 0.6667, 0.4541], ["Ga", 0.3333, 0.1667, 0.4541], ["Ga", 0.5, 0.5, 0.4541], ["Ga", 0.6667, 0.8333, 0.4541], ["Ga", 0.5, 0.0, 0.4541], ["Ga", 0.6667, 0.3333, 0.4541], ["Ga", 0.8333, 0.6667, 0.4541], ["Ga", 0.8333, 0.1667, 0.4541], ["N", 0.1667, 0.6667, 0.4414], ["N", 0.3333, 1.0, 0.4414], ["N", 0.1667, 0.1667, 0.4414], ["N", 0.3333, 0.5, 0.4414], ["N", 0.5, 0.8333, 0.4414], ["N", 0.5, 0.3333, 0.4414], ["N", 0.6667, 0.6667, 0.4414], ["N", 0.8333, 1.0, 0.4414], ["N", 0.6667, 0.1667, 0.4414], ["N", 0.8333, 0.5, 0.4414], ["N", 0.0, 0.8333, 0.4414], ["N", 1.0, 0.3333, 0.4414], ["Ga", 0.1667, 0.6667, 0.4025], ["Ga", 0.3333, 1.0, 0.4025], ["Ga", 0.1667, 0.1667, 0.4025], ["Ga", 0.3333, 0.5, 0.4025], ["Ga", 0.5, 0.8333, 0.4025], ["Ga", 0.5, 0.3333, 0.4025], ["Ga", 0.6667, 0.6667, 0.4025], ["Ga", 0.8333, 1.0, 0.4025], ["Ga", 0.6667, 0.1667, 0.4025], ["Ga", 0.8333, 0.5, 0.4025], ["Ga", 0.0, 0.8333, 0.4025], ["Ga", 1.0, 0.3333, 0.4025], ["N", 0.0, 0.5, 0.3898], ["N", 0.1667, 0.8333, 0.3898], ["N", 0.0, 0.0, 0.3898], ["N", 0.1667, 0.3333, 0.3898], ["N", 0.3333, 0.6667, 0.3898], ["N", 0.3333, 0.1667, 0.3898], ["N", 0.5, 0.5, 0.3898], ["N", 0.6667, 0.8333, 0.3898], ["N", 0.5, 0.0, 0.3898], ["N", 0.6667, 0.3333, 0.3898], ["N", 0.8333, 0.6667, 0.3898], ["N", 0.8333, 0.1667, 0.3898], ["Ga", 0.0, 0.5, 0.351], ["Ga", 0.1667, 0.8333, 0.351], ["Ga", 0.0, 0.0, 0.351], ["Ga", 0.1667, 0.3333, 0.351], ["Ga", 0.3333, 0.6667, 0.351], ["Ga", 0.3333, 0.1667, 0.351], ["Ga", 0.5, 0.5, 0.351], ["Ga", 0.6667, 0.8333, 0.351], ["Ga", 0.5, 0.0, 0.351], ["Ga", 0.6667, 0.3333, 0.351], ["Ga", 0.8333, 0.6667, 0.351], ["Ga", 0.8333, 0.1667, 0.351], ["N", 0.1667, 0.6667, 0.3382], ["N", 0.3333, 1.0, 0.3382], ["N", 0.1667, 0.1667, 0.3382], ["N", 0.3333, 0.5, 0.3382], ["N", 0.5, 0.8333, 0.3382], ["N", 0.5, 0.3333, 0.3382], ["N", 0.6667, 0.6667, 0.3382], ["N", 0.8333, 1.0, 0.3382], ["N", 0.6667, 0.1667, 0.3382], ["N", 0.8333, 0.5, 0.3382], ["N", 0.0, 0.8333, 0.3382], ["N", 1.0, 0.3333, 0.3382], ["H", 0.3333, 1.0, 0.318], ["H", 0.1667, 0.1667, 0.318], ["H", 0.3333, 0.5, 0.318], ["H", 0.5, 0.8333, 0.318], ["H", 0.6667, 0.6667, 0.318], ["H", 0.6667, 0.1667, 0.318], ["H", 0.8333, 0.5, 0.318], ["H", 0.0, 0.8333, 0.318], ["H", 1.0, 0.3333, 0.318], ["Ga", 0.0072, 0.5076, 0.9973], ["Ga", 0.1909, 0.8521, 0.9973], ["Ga", 0.0121, 0.0187, 0.0005], ["Ga", 0.1493, 0.3117, 0.0002], ["Ga", 0.3328, 0.6649, 0.0013], ["Ga", 0.3457, 0.1903, 0.0008], ["Ga", 0.4736, 0.4787, 0.0001], ["Ga", 0.6608, 0.8459, 0.9998], ["Ga", 0.5235, 0.006, 0.0008], ["Ga", 0.6744, 0.3376, 0.0003], ["Ga", 0.8376, 0.6785, 0.9957], ["Ga", 0.8233, 0.1466, 0.9993], ["N", 0.1705, 0.6758, 0.0121], ["N", 0.3537, 0.0192, 0.0111], ["N", 0.1764, 0.1682, 0.0161], ["N", 0.3171, 0.4905, 0.013], ["N", 0.4935, 0.8297, 0.0149], ["N", 0.5147, 0.3429, 0.0151], ["N", 0.656, 0.665, 0.0078], ["N", 0.837, 0.9931, 0.0146], ["N", 0.676, 0.1756, 0.0142], ["N", 0.8404, 0.512, 0.0106], ["N", 0.0106, 0.8436, 0.0089], ["N", 0.9904, 0.329, 0.0113], ["Ga", 0.1667, 0.6679, 0.0509], ["Ga", 0.3362, 0.0029, 0.0507], ["Ga", 0.1677, 0.1668, 0.0533], ["Ga", 0.331, 0.4986, 0.0518], ["Ga", 0.4991, 0.8328, 0.0527], ["Ga", 0.5019, 0.334, 0.0527], ["Ga", 0.6655, 0.6662, 0.0498], ["Ga", 0.8341, 0.9996, 0.0524], ["Ga", 0.668, 0.1683, 0.0522], ["Ga", 0.8348, 0.5021, 0.0502], ["Ga", 0.0018, 0.8348, 0.0499], ["Ga", 0.9981, 0.333, 0.0506], ["N", 0.0, 0.5, 0.0643], ["N", 0.1667, 0.8333, 0.0643], ["N", 0.0, 0.0, 0.0643], ["N", 0.1667, 0.3333, 0.0643], ["N", 0.3333, 0.6667, 0.0643], ["N", 0.3333, 0.1667, 0.0643], ["N", 0.5, 0.5, 0.0643], ["N", 0.6667, 0.8333, 0.0643], ["N", 0.5, 0.0, 0.0643], ["N", 0.6667, 0.3333, 0.0643], ["N", 0.8333, 0.6667, 0.0643], ["N", 0.8333, 0.1667, 0.0643], ["Ga", 0.0, 0.5, 0.1032], ["Ga", 0.1667, 0.8333, 0.1032], ["Ga", 0.0, 0.0, 0.1032], ["Ga", 0.1667, 0.3333, 0.1032], ["Ga", 0.3333, 0.6667, 0.1032], ["Ga", 0.3333, 0.1667, 0.1032], ["Ga", 0.5, 0.5, 0.1032], ["Ga", 0.6667, 0.8333, 0.1032], ["Ga", 0.5, 0.0, 0.1032], ["Ga", 0.6667, 0.3333, 0.1032], ["Ga", 0.8333, 0.6667, 0.1032], ["Ga", 0.8333, 0.1667, 0.1032], ["N", 0.1667, 0.6667, 0.1159], ["N", 0.3333, 1.0, 0.1159], ["N", 0.1667, 0.1667, 0.1159], ["N", 0.3333, 0.5, 0.1159], ["N", 0.5, 0.8333, 0.1159], ["N", 0.5, 0.3333, 0.1159], ["N", 0.6667, 0.6667, 0.1159], ["N", 0.8333, 1.0, 0.1159], ["N", 0.6667, 0.1667, 0.1159], ["N", 0.8333, 0.5, 0.1159], ["N", 0.0, 0.8333, 0.1159], ["N", 1.0, 0.3333, 0.1159], ["Ga", 0.1667, 0.6667, 0.1548], ["Ga", 0.3333, 1.0, 0.1548], ["Ga", 0.1667, 0.1667, 0.1548], ["Ga", 0.3333, 0.5, 0.1548], ["Ga", 0.5, 0.8333, 0.1548], ["Ga", 0.5, 0.3333, 0.1548], ["Ga", 0.6667, 0.6667, 0.1548], ["Ga", 0.8333, 1.0, 0.1548], ["Ga", 0.6667, 0.1667, 0.1548], ["Ga", 0.8333, 0.5, 0.1548], ["Ga", 0.0, 0.8333, 0.1548], ["Ga", 1.0, 0.3333, 0.1548], ["N", 0.0, 0.5, 0.1675], ["N", 0.1667, 0.8333, 0.1675], ["N", 0.0, 0.0, 0.1675], ["N", 0.1667, 0.3333, 0.1675], ["N", 0.3333, 0.6667, 0.1675], ["N", 0.3333, 0.1667, 0.1675], ["N", 0.5, 0.5, 0.1675], ["N", 0.6667, 0.8333, 0.1675], ["N", 0.5, 0.0, 0.1675], ["N", 0.6667, 0.3333, 0.1675], ["N", 0.8333, 0.6667, 0.1675], ["N", 0.8333, 0.1667, 0.1675], ["Ga", 0.0, 0.5, 0.2063], ["Ga", 0.1667, 0.8333, 0.2063], ["Ga", 0.0, 0.0, 0.2063], ["Ga", 0.1667, 0.3333, 0.2063], ["Ga", 0.3333, 0.6667, 0.2063], ["Ga", 0.3333, 0.1667, 0.2063], ["Ga", 0.5, 0.5, 0.2063], ["Ga", 0.6667, 0.8333, 0.2063], ["Ga", 0.5, 0.0, 0.2063], ["Ga", 0.6667, 0.3333, 0.2063], ["Ga", 0.8333, 0.6667, 0.2063], ["Ga", 0.8333, 0.1667, 0.2063], ["N", 0.1667, 0.6667, 0.2191], ["N", 0.3333, 1.0, 0.2191], ["N", 0.1667, 0.1667, 0.2191], ["N", 0.3333, 0.5, 0.2191], ["N", 0.5, 0.8333, 0.2191], ["N", 0.5, 0.3333, 0.2191], ["N", 0.6667, 0.6667, 0.2191], ["N", 0.8333, 1.0, 0.2191], ["N", 0.6667, 0.1667, 0.2191], ["N", 0.8333, 0.5, 0.2191], ["N", 0.0, 0.8333, 0.2191], ["N", 1.0, 0.3333, 0.2191], ["H", 0.3333, 1.0, 0.2393], ["H", 0.1667, 0.1667, 0.2393], ["H", 0.3333, 0.5, 0.2393], ["H", 0.5, 0.8333, 0.2393], ["H", 0.6667, 0.6667, 0.2393], ["H", 0.6667, 0.1667, 0.2393], ["H", 0.8333, 0.5, 0.2393], ["H", 0.0, 0.8333, 0.2393], ["H", 1.0, 0.3333, 0.2393], ["O", 0.1528, 0.258, 0.6919], ["O", 0.6136, 0.7911, 0.7013], ["N", 0.4809, 0.9977, 0.5966], ["O", 0.3678, 0.6682, 0.9648], ["Ca", 0.7201, 0.6714, 0.7813], ["O", 0.6791, 0.354, 0.5946], ["O", 0.1937, 0.4026, 0.9242], ["N", 0.4157, 0.408, 0.7534], ["N", 0.9214, 0.4578, 0.7385], ["O", 0.8458, 0.9966, 0.9051], ["O", 0.5525, 0.3904, 0.9113], ["Ca", 0.4984, 0.8262, 0.6219], ["Ca", 0.3568, 0.3806, 0.8953], ["O", 0.4802, 0.0509, 0.9114], ["Ca", 0.0111, 0.834, 0.6189], ["N", 0.396, 0.8152, 0.6658], ["Ca", 0.0472, 0.0235, 0.8891], ["Ca", 0.1769, 0.1695, 0.618], ["O", 0.3481, 0.3427, 0.6437], ["Ca", 0.4407, 0.8783, 0.9424], ["Ti", 0.8289, 0.1528, 0.664], ["Ca", 0.0107, 0.3387, 0.6191], ["O", 0.192, 0.234, 0.864], ["O", 0.6936, 0.7316, 0.8234], ["Ca", 0.0846, 0.4743, 0.8889], ["O", 0.6485, 0.4483, 0.6542], ["O", 0.4631, 0.5154, 0.8563], ["O", 0.3205, 0.6442, 0.5974], ["Ti", 0.3507, 0.4975, 0.6167], ["N", 0.4588, 0.2054, 0.6963], ["N", 0.231, 0.6815, 0.916], ["Ti", 0.6193, 0.5514, 0.8378], ["O", 0.0113, 0.5095, 0.5936], ["O", 0.5277, 0.4423, 0.8059], ["O", 0.8341, 0.6951, 0.9582], ["O", 0.9721, 0.1482, 0.6449], ["N", 0.8915, 0.461, 0.7907], ["Ca", 0.2661, 0.2042, 0.7228], ["Ca", 0.848, 0.8332, 0.727], ["Ti", 0.2099, 0.5642, 0.9431], ["O", 0.157, 0.7531, 0.6952], ["Ca", 0.6356, 0.4245, 0.7187], ["O", 0.8537, 0.6613, 0.594], ["O", 0.3777, 0.6195, 0.7897], ["Ca", 0.4157, 0.1624, 0.9397], ["N", 0.2142, 0.3213, 0.806], ["Ti", 0.4792, 0.2999, 0.6607], ["O", 0.4671, 0.4853, 0.5921], ["Ca", 0.6214, 0.4885, 0.9496], ["Ca", 0.062, 0.7422, 0.9389], ["O", 0.0055, 0.9998, 0.5938], ["Ti", 0.2195, 0.6599, 0.6725], ["O", 0.0409, 0.8062, 0.8957], ["Ti", 0.1941, 0.2558, 0.9465], ["Ti", 0.2759, 0.4185, 0.675], ["Ca", 0.8416, 0.9609, 0.9465], ["Ca", 0.4662, 0.2267, 0.7794], ["Ca", 0.796, 0.0017, 0.7991], ["Ca", 0.2896, 0.8762, 0.8875], ["Ca", 0.3065, 0.9729, 0.6742], ["Ca", 0.663, 0.6317, 0.6113], ["N", 0.6649, 0.9932, 0.9729], ["O", 0.5618, 0.9407, 0.8034], ["O", 0.6664, 0.9982, 0.6514], ["Ca", 0.4129, 0.8241, 0.7701], ["N", 0.082, 0.6493, 0.6437], ["N", 0.3687, 0.3279, 0.9699], ["O", 0.4126, 0.1112, 0.8193], ["Ca", 0.8391, 0.6001, 0.8906], ["O", 0.9243, 0.7297, 0.7591], ["N", 0.0385, 0.5195, 0.96], ["O", 0.7214, 0.8499, 0.7618], ["N", 0.2413, 0.5371, 0.697], ["Ca", 0.1362, 0.5053, 0.8001], ["Ca", 0.8355, 0.4908, 0.6228], ["Ca", 0.8276, 0.9857, 0.6146], ["O", 0.8637, 0.4069, 0.9013], ["O", 0.2539, 0.8925, 0.9621], ["Ca", 0.9458, 0.6861, 0.6782], ["O", 0.4579, 0.1452, 0.6416], ["Ca", 0.4805, 0.7257, 0.8307], ["O", 0.335, 0.0637, 0.7478], ["Ti", 0.9795, 0.5983, 0.7642], ["N", 0.1924, 0.8317, 0.5963], ["O", 0.1735, 0.6966, 0.7692], ["Ca", 0.8448, 0.3253, 0.9428], ["O", 0.8316, 0.1675, 0.5951], ["N", 0.916, 0.1041, 0.8387], ["O", 0.1867, 0.3495, 0.5951], ["O", 0.2127, 0.485, 0.6445], ["O", 0.8521, 0.7941, 0.6514], ["N", 0.0334, 0.1522, 0.9704], ["Ti", 0.1594, 0.6621, 0.6103], ["Ti", 0.3759, 0.4479, 0.7868], ["Ca", 0.6571, 0.1795, 0.6181], ["N", 0.8341, 0.1185, 0.6989], ["Ca", 0.8312, 0.3727, 0.8346], ["O", 0.862, 0.1836, 0.7683], ["Ca", 0.0231, 0.0268, 0.674], ["O", 0.6663, 0.1641, 0.8508], ["N", 0.4378, 0.879, 0.8539], ["Ca", 0.6432, 0.6507, 0.6719], ["Ti", 0.4876, 0.111, 0.7257], ["O", 0.6544, 0.8135, 0.5941], ["N", 0.6283, 0.2348, 0.7491], ["Ti", 0.8145, 0.3181, 0.7631], ["O", 0.0623, 0.4211, 0.8437], ["Ca", 0.1574, 0.8527, 0.7349], ["Ca", 0.3586, 0.2673, 0.8351], ["Ti", 0.559, 0.9053, 0.6864], ["Ca", 0.4377, 0.5941, 0.7232], ["N", 0.7194, 0.4846, 0.854], ["Ca", 0.6285, 0.2662, 0.8881], ["O", 0.839, 0.3113, 0.6501], ["O", 0.0745, 0.9662, 0.7125], ["Ti", 0.0831, 0.2586, 0.8379], ["O", 0.6595, 0.319, 0.9633], ["N", 0.4925, 0.9461, 0.7195], ["O", 0.1763, 0.0016, 0.6448], ["O", 0.77, 0.636, 0.706], ["N", 0.2175, 0.1537, 0.9221], ["O", 0.4473, 0.4566, 0.6913], ["Ca", 0.7385, 0.0226, 0.8709], ["Ti", 0.342, 0.0182, 0.611], ["Ca", 0.7199, 0.0256, 0.738], ["Ca", 0.0206, 0.349, 0.7123], ["Ti", 0.5133, 0.0254, 0.8314], ["O", 0.3262, 0.1455, 0.5915], ["O", 0.4934, 0.6275, 0.6371]]}, "structure_after_r2scan": {"lattice_angstrom": [[9.567, 5.524, 0.0], [-9.567, 5.524, 0.0], [0.0, 0.0, 50.346]], "sites_fractional": [["Ga", 0.9985, 0.4981, 0.5566], ["Ga", 0.17, 0.8318, 0.558], ["Ga", 0.0002, 0.9987, 0.5579], ["Ga", 0.1676, 0.3317, 0.5584], ["Ga", 0.3321, 0.6624, 0.5574], ["Ga", 0.3324, 0.1642, 0.5547], ["Ga", 0.495, 0.4939, 0.5555], ["Ga", 0.6659, 0.8302, 0.5571], ["Ga", 0.5007, 0.9994, 0.5568], ["Ga", 0.6681, 0.3345, 0.5585], ["Ga", 0.8383, 0.6641, 0.5572], ["Ga", 0.8302, 0.1629, 0.5589], ["N", 0.1673, 0.6643, 0.5448], ["N", 0.3329, 0.9968, 0.5435], ["N", 0.1653, 0.1666, 0.5444], ["N", 0.3301, 0.4977, 0.544], ["N", 0.4976, 0.8293, 0.5448], ["N", 0.5004, 0.3308, 0.5441], ["N", 0.6669, 0.6621, 0.545], ["N", 0.8327, 0.9981, 0.5449], ["N", 0.6673, 0.1667, 0.5448], ["N", 0.8346, 0.4977, 0.5439], ["N", 0.004, 0.8336, 0.5449], ["N", 0.9997, 0.3305, 0.5458], ["Ga", 0.1669, 0.6668, 0.5059], ["Ga", 0.3331, 0.9989, 0.5054], ["Ga", 0.1659, 0.1668, 0.5058], ["Ga", 0.3323, 0.4997, 0.5055], ["Ga", 0.4995, 0.8328, 0.506], ["Ga", 0.5009, 0.333, 0.5056], ["Ga", 0.6673, 0.6664, 0.506], ["Ga", 0.8335, 0.0003, 0.5062], ["Ga", 0.6672, 0.1671, 0.5062], ["Ga", 0.8332, 0.4995, 0.5057], ["Ga", 0.0009, 0.8337, 0.5062], ["Ga", 0.9997, 0.3325, 0.5065], ["N", 0.0, 0.5, 0.493], ["N", 0.1667, 0.8333, 0.493], ["N", 0.0, 0.0, 0.493], ["N", 0.1667, 0.3333, 0.493], ["N", 0.3333, 0.6667, 0.493], ["N", 0.3333, 0.1667, 0.493], ["N", 0.5, 0.5, 0.493], ["N", 0.6667, 0.8333, 0.493], ["N", 0.5, 0.0, 0.493], ["N", 0.6667, 0.3333, 0.493], ["N", 0.8333, 0.6667, 0.493], ["N", 0.8333, 0.1667, 0.493], ["Ga", 0.0, 0.5, 0.4541], ["Ga", 0.1667, 0.8333, 0.4541], ["Ga", 0.0, 0.0, 0.4541], ["Ga", 0.1667, 0.3333, 0.4541], ["Ga", 0.3333, 0.6667, 0.4541], ["Ga", 0.3333, 0.1667, 0.4541], ["Ga", 0.5, 0.5, 0.4541], ["Ga", 0.6667, 0.8333, 0.4541], ["Ga", 0.5, 0.0, 0.4541], ["Ga", 0.6667, 0.3333, 0.4541], ["Ga", 0.8333, 0.6667, 0.4541], ["Ga", 0.8333, 0.1667, 0.4541], ["N", 0.1667, 0.6667, 0.4414], ["N", 0.3333, 1.0, 0.4414], ["N", 0.1667, 0.1667, 0.4414], ["N", 0.3333, 0.5, 0.4414], ["N", 0.5, 0.8333, 0.4414], ["N", 0.5, 0.3333, 0.4414], ["N", 0.6667, 0.6667, 0.4414], ["N", 0.8333, 1.0, 0.4414], ["N", 0.6667, 0.1667, 0.4414], ["N", 0.8333, 0.5, 0.4414], ["N", 0.0, 0.8333, 0.4414], ["N", 1.0, 0.3333, 0.4414], ["Ga", 0.1667, 0.6667, 0.4025], ["Ga", 0.3333, 1.0, 0.4025], ["Ga", 0.1667, 0.1667, 0.4025], ["Ga", 0.3333, 0.5, 0.4025], ["Ga", 0.5, 0.8333, 0.4025], ["Ga", 0.5, 0.3333, 0.4025], ["Ga", 0.6667, 0.6667, 0.4025], ["Ga", 0.8333, 1.0, 0.4025], ["Ga", 0.6667, 0.1667, 0.4025], ["Ga", 0.8333, 0.5, 0.4025], ["Ga", 0.0, 0.8333, 0.4025], ["Ga", 1.0, 0.3333, 0.4025], ["N", 0.0, 0.5, 0.3898], ["N", 0.1667, 0.8333, 0.3898], ["N", 0.0, 0.0, 0.3898], ["N", 0.1667, 0.3333, 0.3898], ["N", 0.3333, 0.6667, 0.3898], ["N", 0.3333, 0.1667, 0.3898], ["N", 0.5, 0.5, 0.3898], ["N", 0.6667, 0.8333, 0.3898], ["N", 0.5, 0.0, 0.3898], ["N", 0.6667, 0.3333, 0.3898], ["N", 0.8333, 0.6667, 0.3898], ["N", 0.8333, 0.1667, 0.3898], ["Ga", 0.0, 0.5, 0.351], ["Ga", 0.1667, 0.8333, 0.351], ["Ga", 0.0, 0.0, 0.351], ["Ga", 0.1667, 0.3333, 0.351], ["Ga", 0.3333, 0.6667, 0.351], ["Ga", 0.3333, 0.1667, 0.351], ["Ga", 0.5, 0.5, 0.351], ["Ga", 0.6667, 0.8333, 0.351], ["Ga", 0.5, 0.0, 0.351], ["Ga", 0.6667, 0.3333, 0.351], ["Ga", 0.8333, 0.6667, 0.351], ["Ga", 0.8333, 0.1667, 0.351], ["N", 0.1667, 0.6667, 0.3382], ["N", 0.3333, 1.0, 0.3382], ["N", 0.1667, 0.1667, 0.3382], ["N", 0.3333, 0.5, 0.3382], ["N", 0.5, 0.8333, 0.3382], ["N", 0.5, 0.3333, 0.3382], ["N", 0.6667, 0.6667, 0.3382], ["N", 0.8333, 1.0, 0.3382], ["N", 0.6667, 0.1667, 0.3382], ["N", 0.8333, 0.5, 0.3382], ["N", 0.0, 0.8333, 0.3382], ["N", 1.0, 0.3333, 0.3382], ["H", 0.3333, 1.0, 0.318], ["H", 0.1667, 0.1667, 0.318], ["H", 0.3333, 0.5, 0.318], ["H", 0.5, 0.8333, 0.318], ["H", 0.6667, 0.6667, 0.318], ["H", 0.6667, 0.1667, 0.318], ["H", 0.8333, 0.5, 0.318], ["H", 0.0, 0.8333, 0.318], ["H", 1.0, 0.3333, 0.318], ["Ga", 0.0017, 0.5041, 0.997], ["Ga", 0.1852, 0.8499, 0.9973], ["Ga", 0.0081, 0.0163, 0.0005], ["Ga", 0.1487, 0.3109, 0.0001], ["Ga", 0.3285, 0.6632, 0.0015], ["Ga", 0.3409, 0.1893, 0.0015], ["Ga", 0.4708, 0.4787, 0.0009], ["Ga", 0.6562, 0.8441, 0.0], ["Ga", 0.5212, 0.0041, 0.0002], ["Ga", 0.6683, 0.334, 0.0003], ["Ga", 0.8315, 0.6754, 0.9961], ["Ga", 0.8225, 0.147, 0.9997], ["N", 0.1658, 0.6735, 0.0118], ["N", 0.3505, 0.0175, 0.0106], ["N", 0.1716, 0.1659, 0.0163], ["N", 0.3147, 0.4903, 0.0132], ["N", 0.4893, 0.8282, 0.015], ["N", 0.5104, 0.3414, 0.0153], ["N", 0.6521, 0.664, 0.0083], ["N", 0.8331, 0.9919, 0.0145], ["N", 0.6733, 0.1735, 0.0141], ["N", 0.835, 0.5086, 0.0106], ["N", 0.0063, 0.8413, 0.0091], ["N", 0.9897, 0.3281, 0.0113], ["Ga", 0.1659, 0.6675, 0.0508], ["Ga", 0.3361, 0.0026, 0.0506], ["Ga", 0.1672, 0.1667, 0.0535], ["Ga", 0.3306, 0.4986, 0.0519], ["Ga", 0.4986, 0.8327, 0.0528], ["Ga", 0.5018, 0.334, 0.0529], ["Ga", 0.6648, 0.6662, 0.05], ["Ga", 0.8337, 0.9994, 0.0525], ["Ga", 0.6677, 0.1679, 0.0522], ["Ga", 0.8341, 0.5015, 0.0502], ["Ga", 0.0012, 0.8345, 0.05], ["Ga", 0.9982, 0.333, 0.0507], ["N", 0.0, 0.5, 0.0643], ["N", 0.1667, 0.8333, 0.0643], ["N", 0.0, 0.0, 0.0643], ["N", 0.1667, 0.3333, 0.0643], ["N", 0.3333, 0.6667, 0.0643], ["N", 0.3333, 0.1667, 0.0643], ["N", 0.5, 0.5, 0.0643], ["N", 0.6667, 0.8333, 0.0643], ["N", 0.5, 0.0, 0.0643], ["N", 0.6667, 0.3333, 0.0643], ["N", 0.8333, 0.6667, 0.0643], ["N", 0.8333, 0.1667, 0.0643], ["Ga", 0.0, 0.5, 0.1032], ["Ga", 0.1667, 0.8333, 0.1032], ["Ga", 0.0, 0.0, 0.1032], ["Ga", 0.1667, 0.3333, 0.1032], ["Ga", 0.3333, 0.6667, 0.1032], ["Ga", 0.3333, 0.1667, 0.1032], ["Ga", 0.5, 0.5, 0.1032], ["Ga", 0.6667, 0.8333, 0.1032], ["Ga", 0.5, 0.0, 0.1032], ["Ga", 0.6667, 0.3333, 0.1032], ["Ga", 0.8333, 0.6667, 0.1032], ["Ga", 0.8333, 0.1667, 0.1032], ["N", 0.1667, 0.6667, 0.1159], ["N", 0.3333, 1.0, 0.1159], ["N", 0.1667, 0.1667, 0.1159], ["N", 0.3333, 0.5, 0.1159], ["N", 0.5, 0.8333, 0.1159], ["N", 0.5, 0.3333, 0.1159], ["N", 0.6667, 0.6667, 0.1159], ["N", 0.8333, 1.0, 0.1159], ["N", 0.6667, 0.1667, 0.1159], ["N", 0.8333, 0.5, 0.1159], ["N", 0.0, 0.8333, 0.1159], ["N", 1.0, 0.3333, 0.1159], ["Ga", 0.1667, 0.6667, 0.1548], ["Ga", 0.3333, 1.0, 0.1548], ["Ga", 0.1667, 0.1667, 0.1548], ["Ga", 0.3333, 0.5, 0.1548], ["Ga", 0.5, 0.8333, 0.1548], ["Ga", 0.5, 0.3333, 0.1548], ["Ga", 0.6667, 0.6667, 0.1548], ["Ga", 0.8333, 1.0, 0.1548], ["Ga", 0.6667, 0.1667, 0.1548], ["Ga", 0.8333, 0.5, 0.1548], ["Ga", 0.0, 0.8333, 0.1548], ["Ga", 1.0, 0.3333, 0.1548], ["N", 0.0, 0.5, 0.1675], ["N", 0.1667, 0.8333, 0.1675], ["N", 0.0, 0.0, 0.1675], ["N", 0.1667, 0.3333, 0.1675], ["N", 0.3333, 0.6667, 0.1675], ["N", 0.3333, 0.1667, 0.1675], ["N", 0.5, 0.5, 0.1675], ["N", 0.6667, 0.8333, 0.1675], ["N", 0.5, 0.0, 0.1675], ["N", 0.6667, 0.3333, 0.1675], ["N", 0.8333, 0.6667, 0.1675], ["N", 0.8333, 0.1667, 0.1675], ["Ga", 0.0, 0.5, 0.2063], ["Ga", 0.1667, 0.8333, 0.2063], ["Ga", 0.0, 0.0, 0.2063], ["Ga", 0.1667, 0.3333, 0.2063], ["Ga", 0.3333, 0.6667, 0.2063], ["Ga", 0.3333, 0.1667, 0.2063], ["Ga", 0.5, 0.5, 0.2063], ["Ga", 0.6667, 0.8333, 0.2063], ["Ga", 0.5, 0.0, 0.2063], ["Ga", 0.6667, 0.3333, 0.2063], ["Ga", 0.8333, 0.6667, 0.2063], ["Ga", 0.8333, 0.1667, 0.2063], ["N", 0.1667, 0.6667, 0.2191], ["N", 0.3333, 1.0, 0.2191], ["N", 0.1667, 0.1667, 0.2191], ["N", 0.3333, 0.5, 0.2191], ["N", 0.5, 0.8333, 0.2191], ["N", 0.5, 0.3333, 0.2191], ["N", 0.6667, 0.6667, 0.2191], ["N", 0.8333, 1.0, 0.2191], ["N", 0.6667, 0.1667, 0.2191], ["N", 0.8333, 0.5, 0.2191], ["N", 0.0, 0.8333, 0.2191], ["N", 1.0, 0.3333, 0.2191], ["H", 0.3333, 1.0, 0.2393], ["H", 0.1667, 0.1667, 0.2393], ["H", 0.3333, 0.5, 0.2393], ["H", 0.5, 0.8333, 0.2393], ["H", 0.6667, 0.6667, 0.2393], ["H", 0.6667, 0.1667, 0.2393], ["H", 0.8333, 0.5, 0.2393], ["H", 0.0, 0.8333, 0.2393], ["H", 1.0, 0.3333, 0.2393], ["O", 0.1615, 0.2728, 0.6946], ["O", 0.6085, 0.7956, 0.6983], ["N", 0.4854, 0.999, 0.5942], ["O", 0.3525, 0.6623, 0.9648], ["Ca", 0.6325, 0.6256, 0.7789], ["O", 0.68, 0.3522, 0.5941], ["O", 0.1834, 0.3975, 0.9245], ["N", 0.3859, 0.4345, 0.7566], ["N", 0.9023, 0.4403, 0.7391], ["O", 0.8345, 0.0021, 0.9062], ["O", 0.5607, 0.4214, 0.9095], ["Ca", 0.4943, 0.8215, 0.6187], ["Ca", 0.3438, 0.3765, 0.8947], ["O", 0.4565, 0.0387, 0.9123], ["Ca", 0.0058, 0.8329, 0.6182], ["N", 0.3718, 0.8087, 0.6601], ["Ca", 0.0309, 0.0152, 0.8913], ["Ca", 0.1698, 0.1595, 0.6204], ["O", 0.3355, 0.3421, 0.6441], ["Ca", 0.429, 0.8673, 0.9417], ["Ti", 0.8209, 0.1631, 0.6651], ["Ca", 0.0024, 0.333, 0.6185], ["O", 0.1587, 0.2165, 0.864], ["O", 0.6556, 0.7061, 0.8217], ["Ca", 0.0593, 0.4658, 0.8901], ["O", 0.634, 0.443, 0.6504], ["O", 0.4403, 0.5144, 0.858], ["O", 0.3159, 0.64, 0.5962], ["Ti", 0.3438, 0.4931, 0.6162], ["N", 0.4748, 0.2275, 0.6929], ["N", 0.2138, 0.6735, 0.9166], ["Ti", 0.5846, 0.5294, 0.8374], ["O", 0.0118, 0.5123, 0.5942], ["O", 0.4764, 0.4151, 0.8072], ["O", 0.8219, 0.6922, 0.959], ["O", 0.9622, 0.1534, 0.6468], ["N", 0.8677, 0.4363, 0.7915], ["Ca", 0.3291, 0.2843, 0.7199], ["Ca", 0.7905, 0.7735, 0.7268], ["Ti", 0.1945, 0.5568, 0.9434], ["O", 0.1582, 0.7727, 0.6955], ["Ca", 0.729, 0.4061, 0.7048], ["O", 0.8511, 0.6611, 0.5931], ["O", 0.334, 0.6072, 0.7983], ["Ca", 0.3845, 0.1285, 0.9437], ["N", 0.1696, 0.2913, 0.8076], ["Ti", 0.4698, 0.2971, 0.6573], ["O", 0.4621, 0.4842, 0.5918], ["Ca", 0.608, 0.4813, 0.95], ["Ca", 0.0391, 0.7304, 0.9397], ["O", 0.0019, 0.0005, 0.5942], ["Ti", 0.1965, 0.6654, 0.6724], ["O", 0.0112, 0.7926, 0.8973], ["Ti", 0.1869, 0.2516, 0.9464], ["Ti", 0.2654, 0.4346, 0.6749], ["Ca", 0.8302, 0.9568, 0.9474], ["Ca", 0.4458, 0.2275, 0.7768], ["Ca", 0.7684, 0.9855, 0.7998], ["Ca", 0.2546, 0.8623, 0.8889], ["Ca", 0.3053, 0.9803, 0.673], ["Ca", 0.6612, 0.6361, 0.6107], ["N", 0.6559, 0.987, 0.9723], ["O", 0.5442, 0.9255, 0.8084], ["O", 0.6569, 0.002, 0.6518], ["Ca", 0.4127, 0.8033, 0.7743], ["N", 0.0652, 0.6539, 0.6441], ["N", 0.358, 0.323, 0.9703], ["O", 0.3865, 0.0958, 0.8141], ["Ca", 0.7984, 0.5776, 0.8904], ["O", 0.8424, 0.6762, 0.7616], ["N", 0.0204, 0.5093, 0.9594], ["O", 0.6054, 0.7931, 0.7575], ["N", 0.2213, 0.5438, 0.697], ["Ca", 0.1114, 0.5468, 0.8081], ["Ca", 0.8313, 0.4969, 0.6234], ["Ca", 0.8237, 0.9775, 0.6176], ["O", 0.8343, 0.3847, 0.9013], ["O", 0.2408, 0.8902, 0.9615], ["Ca", 0.9653, 0.7579, 0.6761], ["O", 0.4373, 0.1334, 0.6392], ["Ca", 0.4521, 0.7128, 0.8362], ["O", 0.3189, 0.0834, 0.7415], ["Ti", 0.9391, 0.5794, 0.7651], ["N", 0.1905, 0.8261, 0.5967], ["O", 0.131, 0.6954, 0.7708], ["Ca", 0.8233, 0.3095, 0.9431], ["O", 0.8256, 0.1606, 0.5955], ["N", 0.8741, 0.1105, 0.8378], ["O", 0.1794, 0.3397, 0.5957], ["O", 0.2024, 0.4934, 0.6429], ["O", 0.8175, 0.7817, 0.6447], ["N", 0.0277, 0.1462, 0.9702], ["Ti", 0.1564, 0.6578, 0.6124], ["Ti", 0.3254, 0.4356, 0.7904], ["Ca", 0.655, 0.1796, 0.6176], ["N", 0.8464, 0.1509, 0.6998], ["Ca", 0.7927, 0.3375, 0.8351], ["O", 0.8235, 0.1457, 0.7664], ["Ca", 0.0153, 0.0579, 0.6815], ["O", 0.6111, 0.1366, 0.8537], ["N", 0.3544, 0.8474, 0.8501], ["Ca", 0.6316, 0.6388, 0.6704], ["Ti", 0.4784, 0.1202, 0.7224], ["O", 0.6551, 0.8181, 0.5933], ["N", 0.6138, 0.2283, 0.748], ["Ti", 0.795, 0.2958, 0.7634], ["O", 0.0355, 0.4168, 0.8461], ["Ca", 0.1393, 0.8601, 0.735], ["Ca", 0.3117, 0.228, 0.8332], ["Ti", 0.5341, 0.8917, 0.6805], ["Ca", 0.4292, 0.621, 0.7232], ["N", 0.6865, 0.461, 0.8526], ["Ca", 0.5962, 0.2561, 0.8894], ["O", 0.8249, 0.317, 0.6507], ["O", 0.9992, 0.9105, 0.7129], ["Ti", 0.0515, 0.2531, 0.8387], ["O", 0.6423, 0.3077, 0.9635], ["N", 0.4836, 0.9623, 0.7104], ["O", 0.1316, 0.9884, 0.6527], ["O", 0.7724, 0.6154, 0.6999], ["N", 0.2127, 0.1513, 0.9218], ["O", 0.4312, 0.4778, 0.6921], ["Ca", 0.7271, 0.0359, 0.8731], ["Ti", 0.3451, 0.012, 0.6079], ["Ca", 0.6959, 0.0074, 0.7319], ["Ca", 0.033, 0.3482, 0.7186], ["Ti", 0.4672, 0.0036, 0.8316], ["O", 0.3153, 0.138, 0.5911], ["O", 0.4842, 0.6254, 0.6367]]}, "definitions": "The barrier for holes is the channel's valence edge less the insulator's, and that for electrons is the insulator's conduction edge less the channel's. By our own rule, the glass's valence edge passes over one filled level for every 20 anions, which in oxides usually puts it 0.2 to 0.7 eV under the highest, and with nitrogen can put it further. Its conduction edge passes over up to as many empty levels that are spread over fewer than ten atoms.", "run_times": ["r²SCAN and HSE06 on the channel's crystal (4 atoms): 11 s on 16 vCPUs (Intel Xeon).", "melt, quench and vibrations of the glass with PET-MAD, 6 runs (113 atoms): 1,078 to 2,360 s each on 4 vCPUs (AMD EPYC, Intel Xeon).", "r²SCAN relaxation of the glass in the DFT code, 6 runs (113 atoms): 235 to 1,041 s each on 16 vCPUs (Intel Xeon).", "levels of the glass in the DFT code, once with HSE06 and twice with dielectric-dependent PBE0, 6 runs (113 atoms): 518 to 811 s each on 16 vCPUs (Intel Xeon).", "melt and quench of the insulator on the channel with PET-MAD, 10 runs (297 atoms): 573 to 1,589 s each on 16 vCPUs (AMD EPYC, Intel Xeon).", "r²SCAN relaxation of the stack in the DFT code, 10 runs (387 atoms): 512 to 1,452 s each on 16 vCPUs (Intel Xeon)."]}